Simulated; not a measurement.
{"formula": "NH4V(NH3)O(PO4)", "space_group": "P2_1", "property": "effective masses", "method": {"name": "r²SCAN+U+rVV10 without spin–orbit coupling or phonons, as the bare bands' conductivity masses, averaged over each edge's carriers at 300 K", "program": "The DFT code and BoltzTraP2 26.3.1"}, "notes": ["A carrier's mass is the harmonic mean over directions.", "The distance to the next band is the least at one k-point, among the states within 0.1 eV of the edge.", "A density-of-states mass is that of one band with both spins which would hold as many carriers.", "The moments are held in their order, which a real crystal may have lost at 300 K. Another order, even of nearly the same energy, can halve or double a heavy mass.", "Values are capped at 50 mₑ. A heavier mass is only rough, and the interpolation's noise can make it far too light.", "These masses can depend strongly on the U, and with the same U two codes differed by a quarter in one of our tests. Real carriers in such a crystal may hop as small polarons, which are left out.", "Coordinates of k are in the reciprocal axes of the conventional cell.", "The remaining notes are on the crystal's structure and ground state.", "r²SCAN+U+rVV10 can choose the wrong magnetic order, or give one to a crystal that really has none.", "A U can give moments to a compound with one d electron that really has none, as it does the metal SrVO₃, and VO₂, whose ions really pair."], "caution": "Some of these results are doubtful; see the notes after them.", "values": {"electron_mass_mₑ": 34, "electron_masses_by_direction_mₑ": {"along b": 20, "at 4° from a": 39, "at 4° from the normal to the ab plane": "over 50"}, "electron_density_of_states_mass_mₑ": 14, "effective_density_of_conduction_states_at_300_K_per_cm3": 1.3e+21, "conduction_bottom_at": "zone-boundary point k = (0, 0, 0.5)", "distance_to_the_next_conduction_band_of_its_spin_eV": 0.0, "distance_to_the_conduction_bottom_of_the_other_spin_eV": 0.72, "hole_mass_mₑ": 29, "hole_masses_by_direction_mₑ": {"along b": 13, "at 14° from the normal to the bc plane": 46, "at 14° from c": "over 50"}, "hole_density_of_states_mass_mₑ": 14, "effective_density_of_valence_states_at_300_K_per_cm3": 1.3e+21, "valence_top_at": "near k = (0, 0.29, 0.5)", "distance_to_the_next_valence_band_of_its_spin_eV": 0.0, "distance_to_the_valence_top_of_the_other_spin_eV": 1.69}, "structure": {"cell": {"a": 6.727, "b": 4.869, "c": 8.317, "beta": 90.2}, "sites": [["V", "2a", 0.1472, 0, 0.3364], ["P", "2a", 0.1293, 0.9547, 0.7242], ["O", "2a", 0.0323, 0.2818, 0.1894], ["O", "2a", 0.0782, 0.2606, 0.7258], ["O", "2a", 0.1215, 0.8321, 0.5499], ["O", "2a", 0.3283, 0.8575, 0.245], ["O", "2a", 0.3334, 0.9151, 0.7991], ["N", "2a", 0.3351, 0.3103, 0.4396], ["N", "2a", 0.3333, 0.4347, 0.9837], ["H", "2a", 0.2052, 0.4074, 0.0502], ["H", "2a", 0.2607, 0.4808, 0.4775], ["H", "2a", 0.3243, 0.6134, 0.9163], ["H", "2a", 0.3479, 0.2727, 0.9058], ["H", "2a", 0.437, 0.3674, 0.3546], ["H", "2a", 0.4135, 0.2435, 0.537], ["H", "2a", 0.4523, 0.4432, 0.0611]], "relaxed_in": "r²SCAN+U+rVV10 (U = 1 eV on V)", "starting_structure": "a calculated one from the Materials Project"}, "ground_state": {"method": "r²SCAN+U+rVV10", "program": "dft", "energy_above_hull_meV_per_atom": 0, "magnetic_order": "ferromagnetic", "kind_of_order_is_decided_in_this_method": false}, "notes_on_the_results": {"notes": ["Electrons, whose edge lies at the zone-boundary point k = (0, 0, 0.5): 19.6 mₑ along b, 39.2 at 4° from a and 91 at 4° from the normal to the ab plane, with a harmonic mean of 34.3. Their density-of-states mass, that of one band with both spins which would hold as many carriers as all their valleys do, is 14.2 mₑ. At the edge's own wavevector, the next band of its spin lies 0.08 eV higher. Among the states within 0.1 eV of the edge, that vertical distance falls to zero. The other spin's edge lies about 0.72 eV higher.", "Holes, whose edge lies at a point near k = (0, 0.29, 0.5): 13.1 mₑ along b, 45.5 at 14° from the normal to the bc plane and 170 at 14° from c, with a harmonic mean of 28.8. Their density-of-states mass, that of one band with both spins which would hold as many carriers as all their valleys do, is 14.1 mₑ. At the edge's own wavevector, the next band of its spin lies 0.09 eV lower. Among the states within 0.1 eV of the edge, that vertical distance falls to zero. The other spin's edge lies about 1.69 eV lower.", "The remaining notes are on the crystal's structure and ground state.", "The magnetic order is undecided, since the lowest states are too close to rank with confidence."], "on_the_method": {"known_error": "We have no test on magnets or on bands as narrow as its electrons' and holes', whose masses depend strongly on the functional and the U, and whose real carriers often hop as small polarons."}}, "run_times": {"this_property": ["r²SCAN+U+rVV10 single point with band energies, 5 runs (32 atoms, 168 k-points, spin-polarised): from 27 s (bands at 1 k-point) to 94 s (bands at 320 k-points) on 16 vCPUs (AMD EPYC), summing to 5.2 min.", "BoltzTraP2, band interpolation and Boltzmann transport (32 atoms, 6 bands, 134 irreducible k-points): 6 s on 4 vCPUs (Intel Xeon).", "Together these used 84 vCPU-minutes."]}}